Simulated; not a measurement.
{"formula": "La3IrPd", "space_group": "C2/m", "property": "optical response and colour of a metal", "method": {"name": "r²SCAN", "program": "dft", "known_error": "In our tests on 21 metals, its reflectance near 633 nm missed the measured one by 4 percentage points in the median, but by 19 to 28 in copper, TiN and AuAl₂, and in an earlier test by 38 in VN."}, "notes": ["The spectrum is that of independent particles, without local fields or spin–orbit coupling. The free electrons' damping isn't calculated, but taken as 0.1 eV. The transitions between bands are smeared by 0.1 eV, and their lifetimes, which would smooth peaks and dips, are left out.", "A reflectance is a flat surface's at normal incidence, and the colour is that of its mirror reflection in daylight. They and ε are means over polarisations. The film is free-standing and has that mean ε, and the sunlight is AM1.5G. The sphere is far smaller than the wavelength, and a value for a range is a mean over photon energy. The dip is the lowest clear local minimum from 390 to 750 nm, and its place is only rough.", "r²SCAN misplaces the f levels of La, so the transitions from or to them are unreliable.", "The lowest plasmon is taken as the first energy at which ε₁ rises through zero with an ε₂ under 2, or under 5 if that zero is sharp. The strongest peak of energy loss can lie far higher. Over 8 eV ε₁ often grazes zero, so the plasmon can be many eV wide, and another zero could have counted. Its energy hasn't been tested against measurement."], "structure": {"cell": {"a": 15.029, "b": 4.341, "c": 9.923, "beta": 106.37}, "sites": [["La", "4i", 0.0312, 0, 0.3034], ["La", "4i", 0.3124, 0, 0.3673], ["La", "4i", 0.3563, 0, 1.0004], ["Ir", "4i", 0.1635, 0, 0.8139], ["Pd", "4i", 0.3326, 0, 0.6865]], "relaxed_in": "r²SCAN", "starting_structure": "a calculated one from the Alexandria database"}, "values": {"unscreened_plasma_energy_of_free_electrons_eV": 2.51, "least_unscreened_plasma_energy_over_polarisations_eV": 2.27, "polarisation_of_plasmon_and_onset": "in the direction in which the crystal conducts best", "lowest_plasmon_eV": 10.6, "interband_onset_eV": null, "reflectance_percent": {"450 nm": 39, "550 nm": 42, "633 nm": 48, "650 nm": 49}, "permittivity_at_633_nm": {"ε1": -1.1, "ε2": 13}, "dip_in_reflectance": {"wavelength_nm": 460, "reflectance_percent": 39}, "interband_ε2": {"0.5 eV": 57, "0.75 eV": 41, "1 eV": 35, "1.25 eV": 25, "1.5 eV": 19, "2 eV": 13, "3 eV": 11, "5 eV": 7.8}, "plasmonic_quality_−ε1/ε2_at_633_nm": 0.08, "colour_CIELAB": {"L*": 71, "a*": 4, "b*": 4, "C*": 5}, "sunlight_absorbed_by_an_opaque_piece_percent": 47, "daylight_through_a_10_nm_film_percent": 37, "width_of_hyperbolic_range_eV": 0.0, "absorption_of_a_small_sphere_in_water_um2_per_um3": {"400 to 700 nm": 18, "700 to 1350 nm": 7.0}, "mean_interband_ε2_from_800_to_2500_nm": 34}, "ground_state": {"method": "r²SCAN", "program": "dft", "energy_above_hull_meV_per_atom": 50, "magnetic_order": "none"}, "notes_on_the_results": {"notes": ["The free electrons' plasma energy is 2.51 eV (2.8 at 9° from a, 2.4 along b and 2.3 nearly perpendicular to the ab plane). The plasmon is given for light polarised in the direction in which the crystal conducts best. That polarisation's ε₁ first rises through zero at 0.56 eV, but with an ε₂ of 48 that is too damped to count as a plasmon. The lowest zero that is sharp, or has little loss, is the plasmon at 10.60 eV.", "Up to 8 eV, the mean ε₂ of the transitions between bands has a local peak of 13 at 3.4 eV. For light polarised in the direction in which the crystal conducts best, the ε₂ of the transitions between bands is already over 1 at 0.3 eV, the lowest energy that is looked at, so no onset is given. A clear window, in which it stays under 1 just above the plasmon, is looked for only where the plasmon lies under 5 eV.", "At 633 nm, depending on the polarisation, the reflectance runs from 43 to 53%, a contrast of 10 points.", "The absorption of a small sphere of it in water has no strong, clear peak between 0.5 and 5 eV, but rises to 70 μm² per μm³ by 5 eV. The sphere's plasmon needs ε₁ near −3.5 and a small ε₂.", "From 2.02 eV to 2.86 eV, ε₁ is negative for one polarisation and positive for another, and that is the widest of several such stretches. But to count as hyperbolic it has to be larger in size than ε₂ in both, and no such range is 0.05 eV wide. Within that stretch it comes nearest at 2.12 eV, where ε is −2.3 + 15i at 37° from a and 1.5 + 8.7i along b."]}, "run_times": {"this_property": ["r²SCAN single point with independent-particle optics (10 atoms, 225 k-points, 246 bands, k·p interpolation between the k-points): 88 s on 16 vCPUs (AMD EPYC)."]}}